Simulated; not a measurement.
{"formula": "Sr2EuSbO6", "space_group": "P2_1/c", "property": "Mössbauer parameters", "of": {"nucleus": "121Sb"}, "method": {"name": "r²SCAN", "program": "dft", "known_error": "In our tests its isomer shifts missed 16 measured ones by 0.5 mm/s on average, and its quadrupole couplings missed 83 measured ones of various elements, three of them Sb's, by 10% in the median."}, "notes": ["The parameters are for atoms at rest. Velocities are for the γ ray of 37.13 keV. The coupling is eQVzz, for the ground level's tabulated quadrupole moment Q of −543 mb (Stone, IAEA, INDC(NDS)-0833, 2021).", "The hyperfine field rests on the calculated magnetic order, leaves out its orbital and dipolar parts, and isn't given as a value. At Sb in Pd₂MnSb it was 15% too large (Phys. Rev. C 13, OSTI 7362589).", "The isomer shift is against InSb, from the density at the nucleus by a straight line that is fitted to the measured shifts of 16 sites. In our tests that line put InSb itself at +0.47 mm/s, and not at zero. How well it ranks similar crystals hasn't been tested.", "Spin–orbit coupling is left out, which can move the gradients at and beside Eu and Sb. In our tests it moved some heavy elements' by next to nothing, and Bi's in Bi₂Se₃ by over half.", "The gradients are those of the magnetic state, whose order, uneven filling of the orbitals or slight distortion can give a site a gradient or an asymmetry that the structure's symmetry forbids.", "Where the asymmetry is near 1, the signs and Vzz's axis say little.", "The remaining notes are on the crystal's structure and ground state.", "r²SCAN puts Eu's filled 4f levels too high, which narrows the gap of a compound of divalent Eu or closes it, and its volume can be 5% too small. It also binds trivalent Eu too weakly, by about 0.6 eV for each Eu atom beyond its usual error, in our test against measurement.", "Beside the open 4f shell of trivalent Ce, Eu or Yb, the gap in r²SCAN usually opens at the 4f levels, and was 4 to 8 times too narrow in our tests on five oxides.", "r²SCAN can choose the wrong magnetic order, or give one to a crystal that really has none."], "caution": "The crystal's structure or ground state is in some doubt; see the notes after the results.", "structure": {"cell": {"a": 5.86, "b": 5.924, "c": 10.199, "beta": 125.44}, "sites": [["Sr", "4e", 0.2409, 0.0376, 0.7504], ["Eu", "2a", 0, 0, 0], ["Sb", "2d", 0.5, 0, 0.5], ["O", "4e", 0.1884, 0.1961, 0.4587], ["O", "4e", 0.2603, 0.7282, 0.4516], ["O", "4e", 0.3523, 0.0278, 0.2684]], "relaxed_in": "r²SCAN", "starting_structure": "a calculated one from the Open Quantum Materials Database"}, "values": {"sites": {"Sb": {"isomer_shift_mm_per_s": 8.17, "quadrupole_coupling_mm_per_s": 0.49, "Vzz_1e21_V_per_m2": 1.13, "asymmetry": 0.98, "contact_hyperfine_field_T": null}}}, "ground_state": {"method": "r²SCAN", "program": "dft", "energy_above_hull_meV_per_atom": 0, "magnetic_order": "ferromagnetic"}, "notes_on_the_results": {"notes": ["At Sb the asymmetry is so near 1 that the quadrupole coupling and Vzz have no sign.", "At Sb the calculation gives a contact hyperfine field of +5.1 T, counted as positive along the crystal's net spin moment.", "By Löwdin's projections, Sb's valence shell holds 0.94 s and 1.78 p electrons, of which the p orbital along the axis of Vzz holds 0.59 electrons, and the two across it 0.59 each on average. These counts move charge from anions to cations, so they compare only between sites with like neighbours, and to about 0.03 electron. In our tests an imbalance of under 0.2 electron followed the gradient poorly. In a few test crystals an s electron was worth about −19 mm/s of shift, and a p electron +1.", "The remaining notes are on the crystal's structure and ground state.", "Learned potentials relaxed some other structures of this formula and put them higher, and DFT didn't calculate them, so one may still be lower.", "Its Eu has a moment of about 6 μB, which marks it as trivalent, or nearly so. The real trivalent ion has no moment in its ground state, since its orbital moment, which is left out here, cancels its spin. r²SCAN also puts its one empty majority-spin 4f level at or just above the Fermi level, which closes any real gap or makes it far too narrow."]}, "run_times": {"this_property": ["r²SCAN single point with electric field gradients (20 atoms, 160 k-points, spin-polarised): 79 s on 16 vCPUs (AMD EPYC).", "r²SCAN single point (20 atoms, 160 k-points, spin-polarised): 85 s on 16 vCPUs (AMD EPYC).", "Together these used 44 vCPU-minutes."]}}